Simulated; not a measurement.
{"reaction": "[WOF₄(OH)]⁻ + e⁻ ⇌ [WOF₄(OH)]²⁻", "what": "Reduction of W(VI) with 4 × fluoride, at a net charge of −1, to W(V), with no proton", "ligand": {"name": "fluoride", "as_a_neutral_molecule": "HF", "SMILES_without_its_movable_protons,_and_with_its_donors_numbered": "[F-:1]"}, "about": "An equilibrium in water at 25 °C and infinite dilution, of the sort that decides what wet etches, cleans and polishes dissolve and keep in solution. A complex here has one central atom, and is given in its lowest form found, with whatever number of bound waters that has. Ions and ligands are crossed to fill series, so many of these species would really precipitate, polymerise or react further, or form too slowly to be seen, and none of that is considered.", "series": ["Reduction of M(VI) with 4 × fluoride, at a net charge of −1, to M(V), with no proton", "Reduction of W(VI) with 4 × L, at a net charge of −1, to W(V), with no proton", "Reduction of W(VI) with n × fluoride, at a net charge of −1, to W(V), with no proton", "Reduction of W(VI) with 4 × fluoride, at a net charge of q, to W(V), with no proton"], "method": {"solvent": "There are two models of the water, both inside a continuum. The fuller one gives each solute 12 explicit outer waters, beyond any that are bound to its centre. The other has no outer waters. The continuum has no hydrogen bonds, and hydrates small or highly charged ions too weakly, so without outer waters a reaction that neutralises charge is often too favourable by many powers of ten.", "structures": "The learned potential OrbMol-v2, with a cheap continuum and corrections from DFT, searched the number of bound waters, the donors, the protons' places, the shape and the conformation. The lowest forms were then relaxed in B3LYP-D4 by PySCF, in C-PCM water with SMD's radii, with def2-SVP on H to F, def2-TZVP on heavier atoms (less the main groups' f functions), and diffuse functions on N, chalcogens and halogens. They were ranked by their free energy in ωB97M-V, the main method, less 8 kJ/mol for each bound water, which is our estimate of its gain from outer waters. The lowest was given outer waters, as were any close second and any likely form with one or two more bound waters, which may last only among outer ones. The lowest of those was then taken, by that method and the potential's vibrations, or by DFT's own where those were in doubt. It's used in every method. The model with no outer waters uses the form from which that cluster was begun, which needn't be its own lowest. Except under its clusters, a species is described below as it is with no outer waters.", "outer_waters": "The learned potential searched about 250 arrangements of the outer waters on that form, and B3LYP-D4 relaxed the whole of the likeliest cluster in which the solute keeps its protons and ligands. Its vibrations are from one-sided differences of DFT's forces, less the potential's estimate of their anharmonic error. A solute X has the chemical potential of X(H₂O)₁₂, less that of (H₂O)₁₂ at a twelfth of the liquid's concentration. One minimum so stands for the liquid's many arrangements. Bound waters may come off as it relaxes, which leaves more than 12 outer ones, and those further ones are subtracted at water's own chemical potential. The solute's conformation isn't searched again among the waters, so it may keep an inner hydrogen bond that they would really open. A free ligand, or an ion with only water's ligands, usually has the mean of two or three independent searches. Any CCSD(T) value with outer waters is ωB97M-V's, plus what CCSD(T) changes in the reaction without them, in which each proton is for this counted as H₃O⁺ less H₂O. There is none if a species has another form among the waters.", "free_energies": "All methods share the terms for nuclear motion: a rigid rotor with B3LYP-D4's unscaled harmonic vibrations, from differences of its forces, with Grimme's free-rotor entropy for modes under about 100 cm⁻¹. Small imaginary wavenumbers, which waters' nearly free turns often give, count as real. The terms include the spin's multiplicity and the symmetry number, which for a complex and its clusters is that of its donors on the nearest ideal polyhedron, halved if it's chiral and its ligand isn't. A linear complex has the whole molecule's, if that is larger. Other forms, conformers and orbital degeneracy aren't counted. Solutes are at 1 mol/L, and water is the pure liquid.", "stand_ins": "So it searched again, with a closed-shell element standing in for the centre, for the forms and outer waters of [WOF₄(OH)]⁻, and for the forms and outer waters of [WOF₄(OH)]²⁻. DFT relaxed both results with the real element, and the second was taken if it was clearly lower or a new form.", "energies": "Final energies are single points by PySCF, in the def2-TZVPD basis with density fitting, in SMD's continuum of water at 25 °C, with SMD18's radii for Br and I and at least 2 Å for each metal. Elements past Kr have def2's scalar-relativistic core potentials, and there is no other relativity, no spin–orbit coupling and no counterpoise correction. The second continuum is C-PCM, with 1.2 times the van der Waals radii (1.32 Å for H, and at least 2.4 Å for metals) and no surface tensions. The values in a vacuum are on the same structures. There most ions with two or more negative charges don't bind their last electrons, which only the basis holds in. Open shells are unrestricted. Several fillings of the centre's open shell were tried where its levels lie close.", "water": "With outer waters, a water molecule's chemical potential is the step from (H₂O)₁₂ to (H₂O)₁₃, by the means of about 16 searches of each. Without them, it's that of one molecule in the continuum, at 55.34 mol/L.", "protons": "With outer waters, the proton's chemical potential is calculated, as the step from (H₂O)₁₂ to H⁺(H₂O)₁₂. Without them it isn't calculated: its hydration free energy is −1112.5 kJ/mol, which Tissandier and colleagues derived from measurements (as given by Kelly, Cramer and Truhlar, J. Phys. Chem. B 111, 408).", "electrons": "The electron is at the standard hydrogen electrode, with H₂ gas at 1 bar calculated in the same method.", "properties": "Charges, spins and Wiberg's bond orders are of ωB97M-V's orbitals in SMD, in intrinsic atomic orbitals that are built on the free atoms' Hartree–Fock orbitals. The frontier levels are that calculation's too, where the lowest empty one is often a diffuse state, and the dipole is about the centre of mass.", "tests": "Of 464 species that were searched again with twice the starts, 13 came out over 14 kJ/mol lower with outer waters, which is 2.5 powers of ten in a constant, and 13 as much higher. The largest fall was 25 kJ/mol. Of 925 searches of outer waters on ions that had several, 1 ended over 25 kJ/mol above their middle one, or the lower of two. Such a stray is left out, but wouldn't be noticed in a complex with a ligand, which nearly always has only one. In 189 reactions with no outer waters, ωB97M-V/def2-QZVPPD was 2.9 kJ/mol from the main method on average (4.2% of their free energies' mean size). In 189 reactions with no outer waters, ωB97M-V by Psi4 was 0.9 kJ/mol from the main method on average (1.3% of their free energies' mean size).", "runs": "The runs below include those on rival forms, whose warnings needn't apply to the forms that are used."}, "results": [{"model": "with 12 outer waters", "equation": "[WOF₄(OH)]⁻ + e⁻ ⇌ [WOF₄(OH)]²⁻", "known_error": "Against 76 potentials that were measured, or follow from measured constants, ωB97M-V's values with 12 outer waters were 0.20 V off on average (34% of their mean size), with a mean error of +0.12. The other methods' average misses were: PBE0-D3(BJ) 0.19, r²SCAN-D4 0.31, CCSD(T) 0.08 (on 12). Between like-charged cases that differ only in the ion or the ligand, the 104 changes were off by 35% of their measured mean size, and 96% of the 83 of 0.2 V or more had the right sign. Within one oxidation state, the 46 changes were off by 14% of their measured mean size, and 100% of the 35 of 0.2 V or more had the right sign. The check of ωB97M-V, whose marks were 0.3 V, 50% and 85%, was passed. For the 4 with this case's charges, the mean error was +0.44. Too few have this ion or this ligand to give an error for those.", "scatter": "Independent searches of one solute's outer waters scatter by about 6 kJ/mol, which here is a standard deviation of about 0.08 in the value.", "standard potential against the hydrogen electrode, in V": {"ωB97M-V": -0.15, "PBE0-D3(BJ)": -0.29, "r²SCAN-D4": -0.54}, "agreement": "The 3 methods agree in sign, and span 0.39, or 260% of ωB97M-V's value. They share the structures and the model of the water, whose errors aren't in that spread."}, {"model": "with no outer waters", "equation": "[WOF₄(OH)]⁻ + e⁻ ⇌ [WOF₄(OH)]²⁻", "known_error": "Against 76 potentials that were measured, or follow from measured constants, ωB97M-V's values with no outer waters were 0.47 V off on average (83% of their mean size), with a mean error of +0.43. The other methods' average misses were: PBE0-D3(BJ) 0.36, r²SCAN-D4 0.27, LC-ωPBE-D3(BJ) 0.44, CCSD(T) 0.29 (on 12). Between like-charged cases that differ only in the ion or the ligand, the 104 changes were off by 29% of their measured mean size, and 99% of the 83 of 0.2 V or more had the right sign. Within one oxidation state, the 46 changes were off by 18% of their measured mean size, and 100% of the 35 of 0.2 V or more had the right sign. The check of ωB97M-V, whose marks were 0.3 V, 50% and 85%, was missed. For the 4 with this case's charges, the mean error was +0.18. Too few have this ion or this ligand to give an error for those.", "standard potential against the hydrogen electrode, in V": {"ωB97M-V": -0.49, "PBE0-D3(BJ)": -0.77, "r²SCAN-D4": -1.05, "LC-ωPBE-D3(BJ)": -0.58}, "agreement": "The 4 methods agree in sign, and span 0.56, or 114% of ωB97M-V's value. They share the structures and the model of the water, whose errors aren't in that spread.", "in_another_continuum": {"ωB97M-V in C-PCM": -0.59}}], "free_energy's_parts_kJ_per_mol, with H₂ as the reductant": {"ωB97M-V energy in a vacuum": 1819.3, "ωB97M-V SMD solvation": -635.5, "the protons' cited hydration": -1112.5, "B3LYP-D4 nuclear motion, with spin and symmetry": -24.2, "total with no outer waters": 47.1, "ωB97M-V change to the model with outer waters": -32.4, "total with 12 outer waters": 14.7}, "species": [{"species": "[WOF₄(OH)]⁻", "spin": "singlet", "coordination_number": 6, "shape": "octahedral", "opposite_each_other": ["F and F", "F and O", "F and OH"], "bonds_to_the_centre": [{"donor": "F", "B3LYP-D4_lengths_Å": [1.914, 1.914, 1.933, 2.012], "ωB97M-V_bond_orders": [0.64, 0.64, 0.6, 0.45]}, {"donor": "O", "B3LYP-D4_lengths_Å": [1.721], "ωB97M-V_bond_orders": [1.78]}, {"donor": "OH", "B3LYP-D4_lengths_Å": [1.895], "ωB97M-V_bond_orders": [0.93]}], "ωB97M-V_charges_e": {"W": 2.29, "F, on average": -0.58, "OH": -0.34, "O": -0.64}, "most_positive_proton": {"on": "O", "ωB97M-V_charge_e": 0.424, "B3LYP-D4_bond_length_Å": 0.973}, "ωB97M-V_levels_eV": {"highest filled": -11.89, "lowest empty": -0.268}, "ωB97M-V_dipole_D": 3.23, "ωB97M-V_SMD_solvation_energy_kJ_per_mol": -227.3, "B3LYP-D4_zero_point_energy_kJ_per_mol": 64.3, "symmetry_number": 1, "searched": {"relaxations by the learned potential": 704, "constitutions ranked by DFT": 18, "forms that DFT began to relax": 13}, "B3LYP-D4_harmonic_wavenumbers_cm⁻¹": "128 144 180 217 223 250 285 302 309 461 483 533 567 587 651 711 974 3755", "B3LYP-D4_atoms_Å": "W 0.000 0.000 0.000; F 1.534 0.496 1.031; F -1.012 1.116 1.333; F -1.739 -0.510 -0.615; F -0.235 -1.393 1.319; O 0.028 1.591 -1.030; O 0.867 -0.934 -1.156; H -0.391 2.392 -0.671", "its_clusters_with_outer_waters": [{"hydrogen_bonds_given_to_the_outer_waters": 1, "hydrogen_bonds_taken_from_them": 4, "ωB97M-V_charge_on_them_e": -0.05, "B3LYP-D4_bonds_to_the_centre_Å": {"F": [1.905, 1.929, 1.932, 2.048], "O": [1.717], "OH": [1.873]}, "ωB97M-V_chemical_potential_less_that_with_no_outer_waters_kJ_per_mol": 17.6}], "the_first_cluster's_B3LYP-D4_atoms_Å": "W 0.000 0.000 0.000; F 1.864 0.046 0.390; F -0.062 1.565 1.319; F -1.924 0.138 0.059; F -0.217 -1.002 1.638; O 0.082 1.307 -1.339; O 0.076 -1.364 -1.040; H -0.102 2.305 -1.245; O 3.684 -0.637 -3.098; H 3.384 0.257 -2.821; H 3.194 -0.805 -3.934; O -3.000 2.691 -0.797; H -2.740 1.820 -0.448; H -2.157 3.188 -0.846; O 2.236 -1.084 -5.461; H 1.665 -0.282 -5.604; H 2.806 -1.128 -6.243; O -3.474 2.166 -3.461; H -3.351 2.396 -2.506; H -3.441 3.015 -3.928; O -1.210 0.607 -3.793; H -2.015 1.174 -3.741; H -0.732 0.794 -2.961; O 2.645 1.884 -2.437; H 1.760 1.601 -2.134; H 3.012 2.397 -1.676; O 1.213 3.875 1.045; H 0.776 3.028 1.301; H 1.175 4.450 1.824; O 0.635 1.098 -5.762; H -0.064 0.961 -5.076; H 1.151 1.876 -5.447; O 3.551 3.254 -0.236; H 4.050 4.066 -0.411; H 2.749 3.535 0.271; O -0.422 3.828 -1.103; H -0.149 4.355 -1.870; H 0.166 4.089 -0.352; O 4.958 1.170 0.958; H 4.492 1.937 0.554; H 5.854 1.492 1.133; O 2.177 3.195 -4.774; H 1.650 3.986 -4.586; H 2.368 2.795 -3.887"}, {"species": "[WOF₄(OH)]²⁻", "spin": "doublet", "spins_tried": ["doublet"], "ωB97M-V_⟨S²⟩": 0.754, "coordination_number": 6, "shape": "octahedral", "opposite_each_other": ["F and F", "F and O", "F and OH"], "bonds_to_the_centre": [{"donor": "F", "B3LYP-D4_lengths_Å": [1.991, 1.993, 2.026, 2.043], "ωB97M-V_bond_orders": [0.53, 0.52, 0.47, 0.42]}, {"donor": "O", "B3LYP-D4_lengths_Å": [1.746], "ωB97M-V_bond_orders": [1.67]}, {"donor": "OH", "B3LYP-D4_lengths_Å": [1.994], "ωB97M-V_bond_orders": [0.67]}], "ωB97M-V_charges_e": {"W": 2.02, "F, on average": -0.67, "OH": -0.55, "O": -0.8}, "ωB97M-V_spin_on_the_centre": 0.93, "most_positive_proton": {"on": "O", "ωB97M-V_charge_e": 0.381, "B3LYP-D4_bond_length_Å": 0.97}, "ωB97M-V_levels_eV": {"highest filled": -7.076, "lowest empty": 1.085}, "ωB97M-V_dipole_D": 3.01, "ωB97M-V_SMD_solvation_energy_kJ_per_mol": -862.8, "B3LYP-D4_zero_point_energy_kJ_per_mol": 60.0, "symmetry_number": 1, "searched": {"relaxations by the learned potential": 352, "constitutions ranked by DFT": 7, "forms that DFT began to relax": 14}, "B3LYP-D4_harmonic_wavenumbers_cm⁻¹": "131 148 168 176 216 226 239 268 278 324 409 456 484 507 560 770 907 3766", "B3LYP-D4_atoms_Å": "W 0.000 0.000 0.000; F 1.535 -0.998 -0.869; F 1.304 1.261 0.819; F 0.253 1.155 -1.666; F -1.300 -0.979 -1.150; O -1.444 1.272 0.523; O -0.075 -1.109 1.347; H -2.317 1.052 0.162", "its_clusters_with_outer_waters": [{"hydrogen_bonds_given_to_the_outer_waters": 1, "hydrogen_bonds_taken_from_them": 9, "ωB97M-V_charge_on_them_e": -0.45, "B3LYP-D4_bonds_to_the_centre_Å": {"F": [1.983, 1.987, 2.013, 2.117], "O": [1.73], "OH": [1.998]}, "ωB97M-V_chemical_potential_less_that_with_no_outer_waters_kJ_per_mol": -21.9}], "the_first_cluster's_B3LYP-D4_atoms_Å": "W 0.000 0.000 0.000; F 0.928 -1.117 -1.394; F 1.777 0.682 0.555; F 0.241 1.410 -1.561; F -1.723 -0.321 -0.936; O -0.821 1.524 0.998; O -0.151 -1.272 1.162; H -1.755 1.701 0.751; O 4.061 3.432 0.273; H 3.638 3.578 1.153; H 3.300 3.486 -0.353; O 0.891 0.755 -4.124; H 0.659 0.965 -3.194; H 0.697 1.569 -4.611; O -3.365 1.842 -0.265; H -2.897 2.453 -0.881; H -3.087 0.962 -0.582; O 2.632 3.794 2.637; H 1.780 3.950 2.172; H 2.557 2.859 2.942; O 2.227 1.107 3.247; H 2.155 0.875 2.299; H 1.289 1.198 3.529; O -1.707 3.284 -1.982; H -1.370 4.106 -1.594; H -0.979 2.637 -1.856; O -0.509 1.406 3.683; H -0.683 1.508 2.710; H -0.857 2.207 4.101; O 1.743 3.706 -1.246; H 1.352 2.838 -1.470; H 1.218 3.975 -0.459; O 5.106 0.898 0.265; H 4.737 1.818 0.264; H 6.065 1.019 0.210; O 0.296 4.000 1.110; H -0.130 3.102 1.084; H -0.422 4.626 1.283; O -1.216 -1.304 3.799; H -1.055 -0.346 3.928; H -0.878 -1.452 2.894; O 0.661 -3.822 -1.366; H 0.764 -2.847 -1.400; H 0.910 -4.125 -2.251"}], "run_times": ["a search by a learned potential (OrbMol-v2, with a cheap continuum), with single points by B3LYP-D4 in C-PCM water in PySCF, 2 runs (3 to 11 atoms): 18 to 103 s each on 8 vCPUs (AMD EPYC).", "relaxation of the likeliest forms by B3LYP-D4 in C-PCM water, in PySCF, 3 runs (3 to 8 atoms): 17 to 210 s each on 4 vCPUs (AMD EPYC).", "a search by a learned potential (OrbMol-v2, with a cheap continuum), with single points and forces by B3LYP-D4 in C-PCM water in PySCF, 2 runs (11 atoms): 149 to 150 s each on 8 vCPUs (AMD EPYC).", "a search by a learned potential (OrbMol-v2, with a cheap continuum and a closed-shell stand-in for the centre), with single points by B3LYP-D4 in C-PCM water in PySCF (11 atoms): 68 s on 8 vCPUs (AMD EPYC).", "a search by a learned potential (OrbMol-v2, with a cheap continuum and a closed-shell stand-in for the centre), with single points and forces by B3LYP-D4 in C-PCM water in PySCF, 2 runs (11 atoms): 119 to 133 s each on 8 vCPUs (AMD EPYC, Intel Xeon).", "relaxation of the likeliest forms by B3LYP-D4 in C-PCM water, in PySCF, 3 runs (11 atoms): 114 to 590 s each on 8 vCPUs (AMD EPYC).", "vibrations by B3LYP-D4 in C-PCM water, in PySCF, 4 runs (2 to 8 atoms): 5 to 197 s each on 4 vCPUs (AMD EPYC).", "def2-TZVPD single points in PySCF, in four functionals in SMD water, and in ωB97M-V also in C-PCM and a vacuum, 5 runs (2 to 8 atoms): 5 to 293 s each on 4 vCPUs (AMD EPYC, Intel Xeon).", "a search for forms with more bound waters by a learned potential (OrbMol-v2, with a cheap continuum), with single points by B3LYP-D4 in C-PCM water in PySCF (11 atoms): 26 s on 8 vCPUs (AMD EPYC).", "a search of outer waters by a learned potential (OrbMol-v2, with a cheap continuum), 2 runs (44 atoms): 702 to 885 s each on 32 vCPUs (AMD EPYC).", "relaxation with outer waters by B3LYP-D4 in C-PCM water, in PySCF, 4 runs (44 atoms): 915 to 2,611 s each on 16 vCPUs (AMD EPYC, Intel Xeon).", "a search of outer waters by a learned potential (OrbMol-v2, with a cheap continuum), with a closed-shell stand-in for the centre, 2 runs (44 atoms): 529 to 1,310 s each on 32 vCPUs (AMD EPYC, Intel Xeon).", "vibrations with outer waters by B3LYP-D4 in C-PCM water, in PySCF, 3 runs (44 atoms): 1,309 to 2,274 s each on 32 vCPUs (AMD EPYC, Intel Xeon).", "def2-TZVPD single points in PySCF, in three functionals in SMD water, 2 runs (44 atoms): 1,003 to 1,086 s each on 16 vCPUs (AMD EPYC, Intel Xeon).", "relaxation by B3LYP-D4 in C-PCM water, in PySCF (2 atoms): 17 s on 4 vCPUs (AMD EPYC)."]}